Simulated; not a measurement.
{"material": "amorphous Fe₆₈Zr₂₀P₁₂", "nominal_atomic_percent": {"Fe": 68.0, "P": 12.0, "Zr": 20.0}, "how_its_cells_were_made": "The learned potential PET-OMat-S 1.0 cooled 4 melts of about 100 atoms (starting temperature 1800 to 1900 K) at 20 to 21 K/ps, with its pressure corrected to DFT's, to 45% of their starting temperature, and then to 300 K in a few ps. VASP, in r²SCAN at one k-point, with collinear spin from a ferromagnetic start, then relaxed each glass's atoms and volume at 0 K. So fast a quench leaves more disorder than a real glass has, and the composition may really crystallise or unmix.", "cell": "Number 1 of 4. One cell's values scatter about the glass's.", "atoms_in_the_cell": {"Fe": 68, "P": 12, "Zr": 20}, "structure": {"method": "A learned potential's quench, relaxed in r²SCAN by VASP.", "cubic_cell_side_angstrom": 11.195, "positions_angstrom": {"Fe": [[1.06, 10.95, 10.27], [3.16, 0.56, 0.4], [4.52, 1.96, 2.6], [3.85, 6.49, 7.97], [2.58, 3.9, 3.46], [8.66, 5.21, 7.52], [7.32, 1.88, 10.95], [6.65, 8.77, 5.41], [6.42, 9.39, 3.0], [7.75, 1.0, 8.73], [8.13, 3.9, 3.63], [8.97, 7.41, 6.69], [8.75, 3.76, 0.8], [9.34, 6.0, 1.7], [5.65, 2.75, 8.96], [6.24, 5.41, 9.07], [3.5, 4.18, 8.28], [0.9, 1.06, 8.31], [7.0, 5.54, 2.38], [1.19, 3.39, 9.01], [0.64, 3.35, 4.94], [11.19, 7.73, 5.71], [2.18, 2.5, 1.65], [1.98, 2.76, 6.9], [8.73, 5.52, 10.39], [7.33, 0.12, 6.05], [2.98, 0.42, 6.9], [3.35, 1.77, 9.02], [10.42, 2.91, 7.17], [6.42, 7.1, 7.29], [7.29, 5.69, 5.45], [4.35, 8.52, 4.21], [0.29, 7.32, 1.14], [3.33, 10.61, 9.25], [9.69, 4.73, 5.29], [4.88, 2.23, 0.11], [4.47, 2.44, 6.68], [1.77, 5.71, 9.61], [5.46, 0.45, 7.73], [9.76, 8.91, 1.9], [10.08, 10.47, 9.32], [2.39, 8.03, 2.62], [9.65, 0.5, 7.18], [3.09, 4.64, 5.74], [8.76, 8.01, 10.85], [8.46, 1.65, 1.97], [6.57, 3.04, 1.89], [8.02, 3.49, 9.16], [10.64, 10.3, 4.53], [6.76, 6.39, 0.13], [6.82, 1.62, 3.89], [3.94, 10.03, 2.3], [4.8, 6.58, 5.69], [2.47, 7.27, 5.56], [6.02, 0.35, 1.61], [0.63, 0.94, 5.91], [10.87, 1.83, 1.37], [2.96, 3.68, 10.69], [10.36, 4.5, 9.14], [2.43, 6.13, 1.03], [0.7, 1.34, 3.47], [4.19, 5.87, 10.35], [8.13, 10.72, 3.8], [3.56, 6.15, 3.59], [10.45, 3.7, 2.83], [5.51, 4.7, 6.97], [2.84, 1.95, 4.82], [5.7, 0.23, 10.11]], "P": [[1.82, 7.52, 7.85], [8.98, 9.57, 5.82], [2.8, 0.62, 2.92], [7.61, 7.96, 1.56], [6.54, 4.1, 10.95], [0.22, 8.39, 3.44], [4.5, 9.91, 0.1], [6.05, 6.94, 3.9], [10.87, 9.09, 10.91], [9.95, 0.03, 2.49], [1.36, 1.92, 10.79], [7.95, 7.08, 8.93]], "Zr": [[2.37, 8.32, 10.41], [7.42, 2.82, 6.55], [4.47, 4.55, 1.49], [8.83, 7.51, 3.98], [0.31, 4.46, 0.41], [8.32, 10.59, 0.3], [0.74, 5.29, 6.92], [5.34, 3.94, 4.35], [4.2, 9.08, 7.06], [10.03, 1.91, 9.96], [1.02, 10.27, 1.69], [7.84, 9.6, 8.17], [9.52, 1.77, 4.63], [0.79, 5.85, 3.63], [0.62, 9.79, 7.39], [2.09, 10.0, 4.68], [4.97, 0.06, 4.77], [10.6, 7.22, 9.01], [5.63, 8.19, 9.73], [4.85, 7.64, 1.49]]}}, "density": {"method": "The volume that VASP's r²SCAN gave after the learned potential's quench.", "known_error": "Against 31 measured amorphous metals it was 3% high on average, and its root-mean-square error in a change was 9%.", "g_per_cm3": 7.09}}